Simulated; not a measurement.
{"formula": "Sr3P3O10Cl", "space_group": "Pnma", "property": "relaxed structure and formation energy", "method": {"name": "r²SCAN", "program": "dft", "known_error": "On oxides and halides in our tests, it missed measured formation enthalpies by 0.07 eV per atom and volumes by 1% on average. Its competing phases and elements may have used any of our builds. Put on one zero, their energies agreed within 0.13 meV per atom in nine of ten, but about one magnetic run in fifty ended in another state."}, "notes": ["A learned potential took the relaxation's first steps, and DFT finished it. No distortion of lower symmetry was looked for, except any that an order of spins or orbitals brings, so the crystal may be unstable against one.", "The hull is built from a list of measured and predicted phases of these elements, in the same method. Most of those were relaxed by a learned potential and then loosely by DFT, which in a few left the potential's cell as it was.", "A label such as Sr1 counts that element's sites, in the structure's order.", "Our list of phases has no other structure of this formula, so none was compared.", "The gap in r²SCAN is typically 20 to 30% too narrow, by our tests."], "values": {"formation_energy_eV_per_atom": -2.931, "energy_above_hull_meV_per_atom": 1, "cohesive_energy_eV_per_atom": 5.59, "band_gap_eV": 6.1, "gap_is_direct": true, "least_direct_gap_eV": 6.1, "density_g_per_cm3": 3.66, "volume_Å3_per_atom": 14.71, "magnetic_order": "none", "dimensions_of_bonding": 3, "is_polar": false, "nearest_neighbours_Å": {"P–O": 1.49, "Sr–O": 2.55, "Sr–Cl": 2.92}, "neighbours": {"Sr1": "7 O at 2.56 to 2.92 Å and 2 Cl at 2.92 and 3.00 Å", "Sr2": "8 O at 2.55 to 2.93 Å and 1 Cl at 3.09 Å [1 more O at 3.31 Å]", "P1 and P2": "4 O at 1.49 to 1.64 Å", "O1 and O3": "1 P at 1.50 to 1.52 Å and 3 Sr at 2.57 to 2.93 Å", "O2 and O6": "1 P at 1.49 to 1.51 Å and 2 Sr at 2.56 to 2.69 Å", "O4": "1 P at 1.51 Å and 3 Sr (1 at 2.55, 1 at 2.58 and 1 at 2.92 Å)", "O5": "2 P at 1.59 and 1.64 Å (144° apart) and 1 Sr at 2.70 Å", "Cl": "4 Sr (1 at 2.92, 1 at 3.00 and 2 at 3.09 Å)"}, "shortest_distances_of_other_pairs_Å": {"Sr–P": 3.26}, "lowest_mixture_of_other_formulas": [{"formula": "Sr3P4O13", "space_group": "P-1", "share_of_atoms": 0.588, "formation_energy_eV_per_atom": -2.894, "structure_is_from": "the Materials Project"}, {"formula": "Sr2P2O7", "space_group": "Pnma", "share_of_atoms": 0.324, "formation_energy_eV_per_atom": -3.023, "structure_is_from": "the Materials Project"}, {"formula": "SrCl2", "space_group": "Fm-3m", "share_of_atoms": 0.088, "formation_energy_eV_per_atom": -2.853, "structure_is_from": "the Materials Project"}], "energy_above_that_mixture_meV_per_atom": 1}, "measured": ["Measured at an unlisted temperature: a = 10.617 Å, b = 10.736 Å and c = 8.735 Å (Gao et al., Solid State Sciences, 2016; COD 1570600). The relaxed volume is 0.5% larger. In the measured cell, the relaxed fractional coordinates put every atom within 0.03 Å of its measured place.", "Measured: volume 14.64 Å³/atom (diffraction)."], "structure": {"cell": {"a": 10.613, "b": 10.75, "c": 8.77}, "sites": [["Sr", "4c", 0.236, 0.25, 0.1175], ["Sr", "8d", 0.0031, 0.0331, 0.7652], ["P", "4c", 0.239, 0.25, 0.6884], ["P", "8d", 0.2257, 0.0261, 0.4719], ["O", "4c", 0.1605, 0.25, 0.8304], ["O", "4c", 0.3791, 0.25, 0.7006], ["O", "8d", 0.1276, 0.5719, 0.5112], ["O", "8d", 0.14, 0.0119, 0.007], ["O", "8d", 0.1863, 0.1357, 0.5928], ["O", "8d", 0.2076, 0.0751, 0.3124], ["Cl", "4c", 0.4666, 0.25, 0.3157]], "relaxed_in": "r²SCAN", "before_relaxation": {"source": "a measured one from the Crystallography Open Database", "space_group": "Pnma", "cell": {"a": 10.617, "b": 10.736, "c": 8.735}, "sites": [["Sr", "4c", 0.2373, 0.25, 0.1178], ["Sr", "8d", 0.003, 0.0323, 0.7646], ["P", "4c", 0.2408, 0.25, 0.6874], ["P", "8d", 0.227, 0.0276, 0.4722], ["O", "4c", 0.1618, 0.25, 0.8287], ["O", "4c", 0.3806, 0.25, 0.7016], ["O", "8d", 0.1279, 0.5695, 0.5123], ["O", "8d", 0.1394, 0.0119, 0.007], ["O", "8d", 0.1888, 0.1368, 0.5927], ["O", "8d", 0.2089, 0.0764, 0.3135], ["Cl", "4c", 0.4688, 0.25, 0.314]]}}, "notes_on_the_results": {"notes": ["Through its 7 O and 2 Cl, Sr1 shares faces with 2 Sr, edges with 4 Sr and 2 P, and corners with 4 Sr and 3 P. Through its 8 O and 1 Cl, Sr2 shares a face with 1 Sr, edges with 5 Sr and 3 P, and corners with 2 Sr and 3 P. Through its 4 O, P1 shares edges with 2 Sr, and corners with 3 Sr and 2 P (P–O–P 144°). Through its 4 O, P2 shares edges with 3 Sr, and corners with 3 Sr and 1 P (P–O–P 144°).", "The formation energy is relative to fcc Sr (ferromagnetic in r²SCAN, unlike the real metal; the moments lower that metal by about 8 meV per Sr atom), black P (measured enthalpies usually start from red P or else from white P, which lies higher), O₂ molecules and Cl₂ molecules.", "The relaxed crystal is itself among the listed phases, and the Materials Project or the COD lists a sample in its space group.", "No moments survive from a start with parallel spins.", "The band gap is direct, at Γ."]}, "run_times": {"relaxation_and_ground_state": ["The learned potential PET-MAD, first guess at the structure, which DFT may not use (68 atoms): 16 s on 4 vCPUs (Intel Xeon).", "r²SCAN single point, 2 runs (68 atoms): 19 s (54 k-points) and 28 s (3×3×3 k-mesh, spin-polarised) on 16 vCPUs (AMD EPYC).", "r²SCAN relaxation (68 atoms, 3×3×3 k-mesh, 7 steps): 31 s on 16 vCPUs (AMD EPYC).", "r²SCAN single point with band energies, 2 runs (68 atoms, 3×3×3 k-mesh): 11 s (bands at 4 k-points) and 52 s (bands at 46 k-points) on 16 vCPUs (AMD EPYC).", "Together these used 39 vCPU-minutes."]}}